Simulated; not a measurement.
{"formula": "KH3As4O12", "space_group": "P1", "property": "orbital make-up of the electronic states", "method": {"name": "r²SCAN, with Löwdin's projections of the states", "program": "our DFT code", "known_error": "In our tests on 61 crystals, our DFT code and VASP agreed within 0.05 eV on a centre and 1 point on a share nine times in ten, but another choice of orbitals often changes a share by 10 to 60% of itself, and typically moves a centre by 0.1 eV, or by 0.3 for an early metal's d and 0.7 for a metal's p."}, "notes": ["Our DFT code projects the states on free atoms' orbitals, made orthogonal by Löwdin's method, and our own script averages over energy, so counts and shares are approximate.", "A shell's centre is the mean energy of the middle 80% of its filled states, over all its element's atoms, and its marks are the means around their 10% and 90% points. Its count includes its share of the bonds, so a formally empty shell has one too.", "What a shell has below the lowest energy that is counted, as in the 2s bands of N, O and F, is left out, so its count can be short.", "Energies are from the valence-band top, and states are counted down to −12 eV, or −17 for K 3p and As 4s. A shell may have gaps between its marks, so its centre is a mean and needn't be a level. Weight in a distant band can pull a mark far out, and the centre too.", "The shares of the highest filled and the lowest empty state are means over any states that are degenerate with them. Those within 0.3 eV can differ, since a flatter band nearby can outweigh that state.", "The rest of the states lies in shells that aren't named, such as most elements' outer s, or in no orbital, as between the atoms. Most metals' empty p shells aren't projected on, so their neighbours' counts and shares take in part of that weight.", "The remaining notes are on the crystal's structure and ground state.", "The gap in r²SCAN is typically 20 to 30% too narrow, by our tests."], "structure": {"cell": {"a": 5.168, "b": 6.985, "c": 7.617, "alpha": 63.48, "beta": 79.33, "gamma": 84.58}, "sites": [["K", "1a", 0.0057, -0.0089, 0.003], ["H", "1a", 0.4918, 0.3486, 0.7189], ["H", "1a", 0.5012, 0.6593, 0.2828], ["H", "1a", 0.9745, 0.4965, 0.982], ["As", "1a", 0.1517, 0.3339, 0.31], ["As", "1a", 0.3991, 0.8847, 0.4266], ["As", "1a", 0.5927, 0.1294, 0.5696], ["As", "1a", 0.8375, 0.6839, 0.6813], ["O", "1a", 0.0965, 0.5476, 0.1085], ["O", "1a", 0.107, 0.7158, 0.5035], ["O", "1a", 0.2259, 0.1198, 0.2549], ["O", "1a", 0.3056, 0.9659, 0.6251], ["O", "1a", 0.418, 0.3749, 0.3941], ["O", "1a", 0.4838, 0.1932, 0.7698], ["O", "1a", 0.5066, 0.8152, 0.2298], ["O", "1a", 0.5759, 0.6325, 0.6036], ["O", "1a", 0.6912, 0.0403, 0.3753], ["O", "1a", 0.7673, 0.8887, 0.746], ["O", "1a", 0.8845, 0.4598, 0.8871], ["O", "1a", 0.8884, 0.2894, 0.4985]], "relaxed_in": "r²SCAN", "starting_structure": "a calculated one from the Materials Project"}, "values": {"filled_shells": {"K 3p": {"electrons_per_atom": 6.0, "centre_eV": -10.19, "lower_mark_eV": -10.2, "upper_mark_eV": -10.1}, "H 1s": {"electrons_per_atom": 0.3, "centre_eV": -6.1, "lower_mark_eV": -9.3, "upper_mark_eV": -3.6}, "As 4s": {"electrons_per_atom": 0.6, "centre_eV": -9.38, "lower_mark_eV": -10.7, "upper_mark_eV": -5.9}, "As 4p": {"electrons_per_atom": 1.2, "centre_eV": -5.2, "lower_mark_eV": -7.7, "upper_mark_eV": -2.5}, "O 2p": {"electrons_per_atom": 4.9, "centre_eV": -2.47, "lower_mark_eV": -6.8, "upper_mark_eV": -0.4}}, "shares_within_0.3_eV_of_the_valence_band_top_percent": {"O 2p": 98, "the rest": 1}, "shares_within_0.3_eV_of_the_conduction_band_bottom_percent": {"As 4s": 34, "O 2p": 30, "H 1s": 3, "As 4p": 2, "the rest": 30}, "shares_of_the_highest_filled_state_percent": {"O 2p": 99, "the rest": 1}, "shares_of_the_lowest_empty_state_percent": {"As 4s": 33, "O 2p": 27, "H 1s": 4, "As 4p": 2, "the rest": 35}}, "ground_state": {"method": "r²SCAN", "program": "our DFT code", "energy_above_hull_meV_per_atom": 0, "magnetic_order": "none"}, "notes_on_the_results": {"notes": ["The highest energy at which K 3p holds most of the states is −10.03 eV, with no empty range between that and the next filled states."]}, "run_times": {"this_property": ["Our DFT code, r²SCAN single point with density of states (20 atoms, 80 k-points, 891-point k-mesh for the density of states): 94 s on 16 vCPUs (AMD EPYC)."]}}